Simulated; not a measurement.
{"formula": "Sc2Ir5AlB2", "space_group": "P4/mbm", "property": "orbital make-up of the electronic states", "method": {"name": "r²SCAN, with Löwdin's projections of the states", "program": "our DFT code", "known_error": "In our tests on 61 crystals, our DFT code and VASP agreed within 0.05 eV on a centre and 1 point on a share nine times in ten, but another choice of orbitals often changes a share by 10 to 60% of itself, and typically moves a centre by 0.1 eV, or by 0.3 for an early metal's d and 0.7 for a metal's p."}, "notes": ["Our DFT code projects the states on free atoms' orbitals, made orthogonal by Löwdin's method, and our own script averages over energy, so counts and shares are approximate.", "A shell's centre is the mean energy of the middle 80% of its filled states, over all its element's atoms, and its marks are the means around their 10% and 90% points. Its count includes its share of the bonds, so a formally empty shell has one too.", "Energies are from the Fermi level, and states are counted down to −12 eV, or −17 for Sc 3d, Al 3p and B 2p. A shell may have gaps between its marks, so its centre is a mean and needn't be a level. Weight in a distant band can pull a mark far out, and the centre too.", "Densities of states are of both spins, and are converged to about 5%, except beside narrow peaks and in dips. Those at the Fermi level are averaged over about 0.1 eV, so beside a steep edge they take in its tail.", "The rest of the states lies in shells that aren't named, such as most elements' outer s, or in no orbital, as between the atoms. Most metals' empty p shells aren't projected on, so their neighbours' counts and shares take in part of that weight.", "The d shell of Sc is wide enough to take in part of the neighbours' states, so its weight in the filled states and at the Fermi level can be too high.", "These states are calculated without spin–orbit coupling, which would split Ir 5d."], "caution": "The crystal's structure or ground state is in some doubt; see the notes after the results.", "structure": {"cell": {"a": 9.396, "c": 3.002}, "sites": [["Sc", "4g", 0.1766, 0.6766, 0], ["Ir", "2c", 0, 0.5, 0.5], ["Ir", "8j", 0.0697, 0.2158, 0.5], ["Al", "2a", 0, 0, 0], ["B", "4g", 0.3753, 0.8753, 0]], "relaxed_in": "r²SCAN", "starting_structure": "a calculated one from the Materials Project"}, "values": {"filled_shells": {"Sc 3d": {"electrons_per_atom": 1.8, "centre_eV": -3.18, "lower_mark_eV": -6.7, "upper_mark_eV": -0.7}, "Ir 5d": {"electrons_per_atom": 7.9, "centre_eV": -3.8, "lower_mark_eV": -6.6, "upper_mark_eV": -1.7}, "Al 3p": {"electrons_per_atom": 2.4, "centre_eV": -4.42, "lower_mark_eV": -7.9, "upper_mark_eV": -1.6}, "B 2p": {"electrons_per_atom": 2.6, "centre_eV": -5.52, "lower_mark_eV": -8.1, "upper_mark_eV": -1.9}}, "states_at_the_fermi_level_per_eV_per_atom": 0.09, "mean_states_per_eV_per_atom_in_ranges_from_the_fermi_level": {"−1.5 to 0 eV": 0.31, "−0.3 to 0 eV": 0.14, "0 to 0.3 eV": 0.086, "0 to 1.5 eV": 0.44}, "shares_at_the_fermi_level_percent": {"Ir 5d": 59, "Sc 3d": 14, "B 2p": 11, "Al 3p": 1, "the rest": 14}, "states_at_the_fermi_level_per_eV_per_atom_of_its_element": {"Sc 3d": 0.065, "Ir 5d": 0.11, "Al 3p": 0.012, "B 2p": 0.05}}, "ground_state": {"method": "r²SCAN", "program": "our DFT code", "energy_above_hull_meV_per_atom": 0, "magnetic_order": "none"}, "notes_on_the_results": {"notes": ["Within 1.5 eV of the Fermi level the density of states, per eV and atom and averaged over about 0.1 eV, is highest (0.90) at +1.45 eV. Within 1.5 eV of the Fermi level it is lowest (0.076) at +0.05 eV.", "The remaining notes are on the crystal's structure and ground state.", "The ground state's bands, in r²SCAN, touch or overlap only slightly, and that functional can close a real gap."]}, "run_times": {"this_property": ["Our DFT code, r²SCAN single point with density of states (20 atoms, 192 k-points, 1,078-point k-mesh for the density of states): 32 s on 16 vCPUs (AMD EPYC)."]}}